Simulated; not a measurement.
{"film": "amorphous In–Al oxide (In:Al = 2:1)", "atoms_in_a_cell": {"In": 40, "Al": 20, "O": 90}, "method": "Plane-wave PAW calculations in our DFT code, on periodic amorphous cells of 52 to 72 metal atoms, which a learned potential quenched and r²SCAN relaxed. The other methods are single points there, and the nuclei are at rest. DD-PBE0 has 1/ε∞ of exact exchange, and HISS is a double range-separated hybrid. DD-RSH-CAM has Thomas and Fermi's range here, counting any filled outer d shells, which isn't fitted to ε(q) as the published method's is. In the gaps that share is 0.284 and that range 1.25 Å⁻¹, while for ε∞ DD-PBE0's share is 1.11 over r²SCAN's ε∞ of the cell. The structures are from the one k-point (¼, ¼, ¼), and the levels and masses from a 2×2×2 mesh that includes Γ. Permittivities are by perturbation theory, with the field on a shifted 2×2×2 mesh in r²SCAN, and at that one k-point in DD-PBE0, which lowered a hybrid's ε∞ by 1% in a cell of InGaZnO₄. The middle of the smooth cutoff is at 540 eV, or 510 in the hybrids and 570 in TASK, and the ageing's trials were at 330.", "film's_making": "The film is modelled by 6 cubic and periodic cells of 150 atoms, with no surface and no hydrogen of their own. They're fully oxidised (In at +3, Al at +3), so no cation dopes them, and they have no carriers. A learned potential cooled each from a melt, at 30 K/ps from 1,900 to 700 K, at no pressure. Its cations began mixed at random, and cells so small can't show whether they would separate. r²SCAN relaxed the cells to zero pressure, though a cube keeps a shear stress, mostly of 1 to 2 GPa, and aged them: it put a vacancy (neutral, and +2) or a proton at each O, or a hydride beside each metal atom, relaxed, undid that and relaxed again, and kept forms that were over 0.04 eV lower with no O–O or metal–metal bond. A wider search can still find lower ones. A sputtered or ALD film isn't made so, and its structure may differ.", "definitions": "The gap is from the highest filled level to the lowest empty one. The former is a localised tail state, so it isn't a Tauc gap. An edge's zero is the electrostatic potential within 0.5 Å of the O nuclei, less the free atom's, as a mean. It depends on the PAW datasets, so only changes between films in one method mean anything. Those aren't band offsets, since the zero moves with O's neighbours, as a core level does. The mass is the mean of three at the conduction band's minimum, with no carriers. The ions' part is harmonic and at fixed strain, and one soft mode can raise it greatly, so a film's is its cells' median. A metal atom is bonded to each O within 2.65 Å for In and 2.35 Å for Al. The number of atoms that a state is spread over is the inverse of the sum of their shares' squares. Bragg strength is the mean of the three largest |⟨exp(ik·r)⟩|², and crystal-like atoms are counted by Steinhardt's q₆, each for the more ordered of the cations and the anions. A cell that passed 0.35 or 25% was dropped.", "known_errors": "The following tests are of the same methods in amorphous In–Ga–Zn oxides, and not in this film. In one cell of InGaZnO₄, Γ alone gave gaps within 0.05 eV (1.1%) of this mesh's in r²SCAN, TASK, HSE06, PBE0, DD-RSH-CAM and G₀W₀, and finer meshes raised r²SCAN's ε∞ by 0.4%. G₀W₀'s gap there, at Γ, was 21% wider from HSE06 than from r²SCAN. Before any ageing, eight cells of InGaZnO₄ that were three times as large had mean gaps at Γ 11 ± 4% narrower in r²SCAN and 7 ± 2% in HSE06 than eight of 168 atoms (with standard errors). So the gap isn't converged in size, probably since a larger cell holds a deeper tail state. In r²SCAN those cells were 1.3 ± 0.8% denser, and their mean bonds 0.1 to 0.2% longer. For ten cells drawn at random across the films, r²SCAN in VASP (at 600 eV, with its own PAW datasets) gave gaps at Γ 1.2 to 2.7% narrower than our DFT code's, and pressures of 0.8 to 1.1 GPa, which our DFT code's stiffnesses turn into 0.8 to 1.2% more volume. With harder datasets, at 750 eV and Γ alone, one of them had −0.6 GPa.", "lab_check": "Measured amorphous oxides with Sn, Si or Mg were compared with the nearest of our films, or with a mean of two. Films with W, Al, Hf or any other added cation weren't checked, nor were any masses, edges or permittivities. Four densities, of In–Si and In–Sn oxides, were 7.2% off in r²SCAN (root mean square), and their changes by 60% of the measured ones, which misses our bars of 5 and 50%. In–Si's three were 5 to 9% too high and In–Sn's 4% too low, but they were measured in different ways. With no bar set, ours were 16 and 21% denser than an ALD Sn–Zn oxide and SnO₂ from solution. The peaks of nine In–O, Sn–O and Zn–O bond lengths were 0.8% off (root mean square), within our bar of 2%. Against six measured gaps of oxides with Sn or Mg, HSE06's were 17 to 45% too narrow (31% on average), which misses our bar of 15%, r²SCAN's 63% and TASK's 36%, while DD-RSH-CAM's were on average 18% too wide. HISS's and DD-PBE0's were 12 and 15% off, either way (root mean squares). No method gave the changes from film to film better than guessing none, though the papers' ways of reading a gap differ by about as much as their films do. A measured gap is an extrapolated onset, which leaves out the tail states that set these.", "network_in_r²SCAN": {"percent_of_atoms_by_their_number_of_bonds": {"In": {"4": 5, "5": 44, "6": 49, "7": 2}, "Al": {"4": 62, "5": 37, "6": 2}, "O": {"2": 0, "3": 58, "4": 42, "5": 0}}, "bonds'_quartiles_Å": {"In–O": [2.107, 2.158, 2.231], "Al–O": [1.756, 1.786, 1.839]}, "percent_of_linked_polyhedra_that_share": {"a corner": 75, "an edge": 24, "a face": 1}, "radius_of_a_cell's_widest_void_to_the_nuclei_Å": 2.5, "Bragg_strength": 0.18, "percent_of_crystal-like_atoms": 3, "mean_Bader_charges_e": {"In": 1.95, "Al": 2.58, "O": -1.44}}, "edge_states_in_HSE06": {"highest_filled": {"atoms_that_it_is_spread_over": 8, "percent_on": {"In": 4, "Al": 1, "O": 95}}, "lowest_empty": {"atoms_that_it_is_spread_over": 120, "percent_on": {"In": 40, "Al": 6, "O": 54}}}, "warnings_on_these_values": ["permittivities: soft_polar_mode (in 6 of 6 cells)", "DD-PBE0's ε∞: coarse_field_mesh (in 6 of 6 cells)"], "values": {"gap, in eV": {"mean": {"r²SCAN": 1.67, "TASK": 2.66, "HSE06": 2.67, "HISS": 3.61, "DD-PBE0": 3.7, "DD-RSH-CAM": 4.4}, "standard_deviation_over_cells": {"r²SCAN": 0.04, "TASK": 0.05, "HSE06": 0.05, "HISS": 0.05, "DD-PBE0": 0.05, "DD-RSH-CAM": 0.05}}, "valence edge against a reference at the O atoms, in eV": {"mean": {"r²SCAN": -10.56, "TASK": -11.13, "HSE06": -11.3, "HISS": -12.35, "DD-PBE0": -11.95, "DD-RSH-CAM": -12.69}, "standard_deviation_over_cells": {"r²SCAN": 0.04, "TASK": 0.05, "HSE06": 0.05, "HISS": 0.05, "DD-PBE0": 0.05, "DD-RSH-CAM": 0.04}}, "conduction edge against a reference at the O atoms, in eV": {"mean": {"r²SCAN": -8.89, "TASK": -8.47, "HSE06": -8.63, "HISS": -8.74, "DD-PBE0": -8.26, "DD-RSH-CAM": -8.3}, "standard_deviation_over_cells": {"r²SCAN": 0.05, "TASK": 0.07, "HSE06": 0.05, "HISS": 0.06, "DD-PBE0": 0.05, "DD-RSH-CAM": 0.06}}, "electron's effective mass, in m₀": {"mean": {"r²SCAN": 0.27, "TASK": 0.327, "HSE06": 0.284}, "standard_deviation_over_cells": {"r²SCAN": 0.008, "TASK": 0.01, "HSE06": 0.008}}, "optical permittivity ε∞": {"mean": {"r²SCAN": 3.87, "DD-PBE0": 3.52}, "standard_deviation_over_cells": {"r²SCAN": 0.06, "DD-PBE0": 0.06}}, "ions' part of the static permittivity": {"median": {"r²SCAN": 10.2}, "standard_deviation_over_cells": {"r²SCAN": 1.5}}, "density, in g/cm³": {"mean": {"r²SCAN": 5.73}, "standard_deviation_over_cells": {"r²SCAN": 0.08}}, "mean In–O bond, in Å": {"mean": {"r²SCAN": 2.185}, "standard_deviation_over_cells": {"r²SCAN": 0.006}}, "mean Al–O bond, in Å": {"mean": {"r²SCAN": 1.811}, "standard_deviation_over_cells": {"r²SCAN": 0.015}}, "mean number of bonds of In": {"mean": {"r²SCAN": 5.49}, "standard_deviation_over_cells": {"r²SCAN": 0.09}}, "mean number of bonds of Al": {"mean": {"r²SCAN": 4.4}, "standard_deviation_over_cells": {"r²SCAN": 0.15}}, "mean number of bonds of O": {"mean": {"r²SCAN": 3.42}, "standard_deviation_over_cells": {"r²SCAN": 0.03}}}, "ageing_in_r²SCAN": {"trials": 3953, "distinct_lower_forms_found,_summed_over_their_rounds": 34, "lower_forms_taken": 12, "each_cell's_fall_in_energy_eV": [0.25, 0.63, 0.8, 0.87, 0.21, 0.2], "like_trials_afterwards_at_random_sites": 144, "falls_of_over_0.04_eV_in_those": []}, "note_on_the_runs": "A run of the ageing, or of its test, holds up to about 50 relaxations, of which only the longest gives the steps and atoms below. A figure in a warning there is one run's.", "run_times": ["anneals by molecular dynamics, and relaxations with a learned potential, and not DFT, 3 runs (150 atoms): 98 to 925 s each on one shared H100.", "r²SCAN relaxation of the atoms and the volume, in our DFT code, 18 runs (150 atoms): 22 to 72 s each on 16 vCPUs (AMD EPYC, Intel Xeon).", "rough r²SCAN relaxations that age the cell, in our DFT code, 1322 runs (149 to 151 atoms): 70 to 1,775 s each on 8 vCPUs (AMD EPYC, Intel Xeon).", "r²SCAN relaxations of the ageing's lower forms, in our DFT code, 12 runs (150 atoms): 23 to 249 s each on 16 vCPUs (AMD EPYC).", "permittivities by perturbation theory, in r²SCAN and then DD-PBE0, in our DFT code, 6 runs (150 atoms): 59 to 67 s each on one H100.", "single points in r²SCAN, TASK, HSE06, HISS, DD-PBE0, DD-RSH-CAM, with the search for lower states, in our DFT code, 4 runs (150 atoms): 2,157 to 3,583 s each on 32 vCPUs (AMD EPYC, Intel Xeon).", "effective masses by perturbation theory, in r²SCAN, TASK and HSE06, in our DFT code, 3 runs (150 atoms): 162 to 234 s each on 32 vCPUs (AMD EPYC, Intel Xeon).", "r²SCAN relaxations that test the cell's ageing, in our DFT code, 6 runs (149 to 151 atoms): 951 to 2,109 s each on 16 vCPUs (AMD EPYC, Intel Xeon).", "effective masses by perturbation theory, in r²SCAN, TASK and HSE06, in our DFT code, 3 runs (150 atoms): 19 to 21 s each on one H100.", "single points in r²SCAN, TASK, HSE06, HISS, DD-PBE0, DD-RSH-CAM, with the search for lower states, in our DFT code, 2 runs (150 atoms): 131 to 132 s each on one H100."]}